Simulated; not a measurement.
{"formula": "CdGaON", "space_group": "Pca2_1", "property": "point defect", "of": {"defect": "N vacancy"}, "method": {"name": "DD-RSH-CAM supercell at one k-point, with the atoms held where r²SCAN left them after a search in PBEsol, and corrected for its size", "program": "VASP 6.6.1, with our DFT code for the band gap and the permittivities, and pydefect 0.10.1 for the correction", "known_error": "Seven anion vacancies' levels were 0.2 eV from measured ones on average."}, "notes": ["Charges from +3 to +1 were calculated, in a supercell of 64 atoms whose images lie 10.5 Å apart. There, at one mean-value k-point, away from Γ, VASP relaxed seven defect structures with PBEsol, and then, with r²SCAN, the best at each charge that the defect held. A relaxation stops, often at its first step in the second functional, once it is predicted to gain under 4 meV more in the first or 8 meV in the second, and that gain is counted. One that runs out of steps may have up to 50 meV left. The size correction (after Kumagai and Oba) uses a static permittivity of 10.1 to 12.8 by axis.", "In our tests on nine oxides of Zn, Cd or main-group metals, DD-RSH-CAM's gap was always wider than the measured one, by 0.7 eV on average. So this gap may be too wide, and levels may lie nearer one edge or both than is given.", "The remaining notes are on the crystal's structure and ground state.", "The gap of an oxide of Zn, Cd, In or tetravalent Sn in r²SCAN is often half the real one."], "caution": "Some of these results are doubtful; see the notes after them.", "values": {"host_band_gap_eV": 2.08, "stable_charges": null, "transition_levels": [{"charges": "+3/+1", "above_valence_band_eV": 1.11, "below_conduction_band_eV": 0.97}, {"charges": "+1/0", "above_valence_band_eV": null, "below_conduction_band_eV": null}]}, "structure": {"cell": {"a": 5.803, "b": 6.92, "c": 5.347}, "sites": [["Cd", "4a", 0.0711, 0.1448, 0], ["Ga", "4a", 0.0909, 0.6051, 0.0097], ["O", "4a", 0.0479, 0.1516, 0.4268], ["N", "4a", 0.1042, 0.5937, 0.3694]], "relaxed_in": "r²SCAN", "starting_structure": "a calculated one from the Open Quantum Materials Database"}, "ground_state": {"method": "r²SCAN", "program": "our DFT code", "energy_above_hull_meV_per_atom": 51, "magnetic_order": "none"}, "notes_on_the_results": {"notes": ["VASP then ran DD-RSH-CAM on three of the defect's structures and on the perfect cell, with the atoms held. Those are the states that were stable in r²SCAN or might become so, and the hybrid hasn't tested any other charge. The valence-band top is the perfect cell's highest level, moved by r²SCAN's step from its k-point to the true top, and the gap of 2.1 eV is DD-RSH-CAM's by our DFT code. DD-RSH-CAM's share of exact exchange falls from 100% at short range to 18% at long range, which is the inverse of the crystal's electronic permittivity, and is half way between at 0.4 Å.", "The study in r²SCAN has these doubts. With the Fermi level at the valence-band top, O on N's site and a distant vacancy of O together cost 1.9 eV less, so there this vacancy may turn into such a pair. No charge more negative than +1 was calculated. The defect may rearrange again to take more carriers, so which of those are stable isn't known. The hybrid ran only on its structures, so a level beside a charge of 0 isn't settled here either.", "As the Fermi level rises through the gap, the defect's charge seems to go from +3 to +1, then 0. (+3/+1) lies 1.11 eV above the valence-band top and 0.97 eV below the conduction-band bottom. It takes more than one electron at once, but there the charge +2 lies 0.07 eV higher, so near that a negative U isn't shown. (+1/0) is shallow: no supercell had that charge, and a hydrogen-like model with a calculated band mass of 0.16 free-electron masses binds it by roughly 0.017 eV. No negative state was found to be stable in the gap.", "Counting from the valence-band top, the study from r²SCAN's energies, in HSE06's gap of 1.7 eV, has (+3/+1) at 0.66 eV; (+1/0) shallow, about 0.017 eV from the conduction-band bottom by a hydrogen-like model. That puts (+3/+1) 0.99 eV below HSE06's conduction-band bottom. Not all of that study's levels are settled.", "At a charge of +3, its 3 nearest Ga (at first 1.93 Å away) move about 0.4 Å outwards, and its nearest Cd (at first 2.19 Å away) moves about 0.2 Å outwards. At a charge of +1, its 3 nearest Ga (at first 1.93 Å away) move about 0.1 Å outwards, and its nearest Cd (at first 2.19 Å away) moves about 0.35 Å inwards.", "No run was made at a charge of 0, so a deeper state there isn't ruled out. No run was made at a negative charge, since the search stops where PBEsol shows no level of the defect's own for more electrons, so such a state isn't ruled out. No search was made for a distortion that traps its electron on the host's atoms, and one so light is taken to stay free."]}, "run_times": {"this_property": ["Our DFT code, r²SCAN DFPT permittivity and Born charges with their ground state (16 atoms, 120 k-points, 1,188-point k-mesh for the density and further k-points of its own for the field's response): 6.1 min on 16 vCPUs (AMD EPYC).", "Our DFT code, RPA@r²SCAN dielectric matrix at one q-point with its ground state (16 atoms, 2 k-points, 896 empty bands, 150 eV screening cutoff): 16 s on 16 vCPUs (AMD EPYC).", "Our DFT code, DD-RSH-CAM single point (16 atoms, 90 k-points): 1.7 min on 16 vCPUs (AMD EPYC).", "Our DFT code, r²SCAN single point (16 atoms, 48 k-points): 13 s on 4 vCPUs (Intel Xeon 6975P-C).", "Our DFT code, HSE06 single point (16 atoms, 90 k-points): 99 s on 16 vCPUs (AMD EPYC).", "Our DFT code, r²SCAN single point with band energies (16 atoms, 108 k-points, bands at 4 k-points): 3 s on one H100 GPU.", "Our DFT code, r²SCAN DFPT Γ-point phonons, permittivity and Born charges with their ground state (16 atoms, 120 k-points, 1,188-point k-mesh for the density and further k-points of its own for the field's response): 8.2 min on 16 vCPUs (AMD EPYC).", "pydefect, finite-size charge corrections, 13 runs: 2 to 3 s each on 4 vCPUs, summing to 31 s.", "Its runs, timed or not, include those on the perfect crystal, and the semilocal search for the defect's structures."]}}